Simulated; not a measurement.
{"material": "C in Ta at 400 K", "family": "solutes at the grain boundaries of liners, plugs and other chip metals", "design": {"metal": "Ta", "solute": "C", "kelvin": 400}, "method": "The DFT code. r²SCAN with PAW at 420 eV and Gaussian smearing of 0.2 eV, extrapolated to none, with spin where the host is Co, and a starting spin on solutes that may keep one. One solute lies in a crystal of 96 to 128 atoms, or at one of three high-angle boundaries in a periodic bicrystal of 80 to 112. The learned potential PET-OMat (or PET-MAD, for Ti, and for O and F in Co, Mo and W) picks up to four sites at each, and DFT relaxes them. The boundaries' widths, the harmonic vibrations and the thermal expansion come from such a potential. White and Coghlan's isotherm combines the sites. Each energy is corrected, from DFT's stress, for the strain that the cell would release if the grain could swell or the boundary widen. The boundary's stiffness is the potential's.", "check_against_measurements": {"summary": "No usable free energy of one solute was found measured in any of these metals, so the checks are on others. On fourteen pairs in Cu, Ni, Al, Pt and Nb, the change between two solutes was 0.28 eV off, against 0.46 for predicting no change, and on ten in Fe it was 0.55 against 0.35, mostly since P and S were 1.1 and 0.7 eV too strong, with nearly every large change in the right direction. The measured values were about 0.6 of ours, so the error grows with the strength. Four pairs in hcp metals were checked, which is too few for a verdict. Ca and Y in Mg (−0.37 and −0.25 eV) were near the −0.32 and −0.27 that we derived from single boundaries' profiles (Mouhib 2024, whose own value from the peak is about −0.16, and Robson 2016). Co and Cr in Zr were too strong by 1.2 and 0.5 eV, against tracer diffusion's −0.07 and 0 (Corvalán Moya 2007), and the cause is unchecked. In an as-grown Ru film, which needn't be at equilibrium, one impurity that segregates in our calculation wasn't enriched at the boundaries (Wang and co-workers). Nothing checks the deepest site or the added volume, and the clean boundaries' energies, which the reports print, failed a check against hot metals, by threefold in W and Mo.", "properties": {"free energy of segregation to the boundaries": {"bar": "unchecked", "least_change_taken_as_resolved": "0.7 eV"}}, "failed": {"a clean boundary's energy": "an error in a change of 0.60 in the logarithm, against a bar of 0.30 and 0.50 for predicting no change"}}, "no_result": "A structure did not settle in 25 steps.", "run_times": ["r²SCAN equation of state in the DFT code (1 atoms): 13 s on 16 vCPUs (Intel Xeon).", "vibrations with the learned potential PET-OMat (128 atoms): 99 s on 16 vCPUs (AMD EPYC).", "search for sites, and vibrations, with the learned potential PET-OMat, 4 runs (80 to 128 atoms): 94 to 274 s each on 16 vCPUs (AMD EPYC, Intel Xeon).", "r²SCAN relaxation, 11 runs (80 to 129 atoms): 41 to 1,356 s each on 16 vCPUs (AMD EPYC, Intel Xeon).", "search for the boundary's structure with the learned potential PET-OMat, 3 runs (80 to 108 atoms): 35 to 61 s each on 16 vCPUs (AMD EPYC).", "r²SCAN relaxation, with no result: 3,157 s on 16 vCPUs (AMD EPYC)."]}